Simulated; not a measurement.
{"formula": "La3NiAu3", "space_group": "Imm2", "property": "Mössbauer parameters", "of": {"nucleus": "197Au"}, "method": {"name": "r²SCAN", "program": "dft", "known_error": "Those of linear gold(I) were 11 to 38% too small, and those of square-planar gold(III) up to 1.9 mm/s off, most of all where the measured one is near zero."}, "notes": ["Spin–orbit coupling is left out, which can move the gradients at and beside Au. In our tests it moved some heavy elements' by next to nothing, and Bi's in Bi₂Se₃ by over half.", "The line was fitted to shifts from −1.47 to +2.45 mm/s, so one outside that range may be further off."], "structure": {"cell": {"a": 4.011, "b": 4.642, "c": 19.095}, "sites": [["La", "2a", 0, 0, 0], ["La", "2a", 0, 0, 0.3573], ["La", "2b", 0, 0.5, 0.1711], ["Ni", "2b", 0, 0.5, 0.6013], ["Au", "2a", 0, 0, 0.5333], ["Au", "2a", 0, 0, 0.8277], ["Au", "2b", 0, 0.5, 0.7324]], "relaxed_in": "r²SCAN", "starting_structure": "a calculated one from the Alexandria database"}, "values": {"sites": {"Au1": {"isomer_shift_mm_per_s": null, "quadrupole_splitting_mm_per_s": 3.12, "Vzz_1e21_V_per_m2": 28.8, "asymmetry": 0.37, "Vzz_axis": "along a"}, "Au2": {"isomer_shift_mm_per_s": null, "quadrupole_splitting_mm_per_s": 2.85, "Vzz_1e21_V_per_m2": 24.5, "asymmetry": 0.79, "Vzz_axis": "along a"}, "Au3": {"isomer_shift_mm_per_s": null, "quadrupole_splitting_mm_per_s": 2.43, "Vzz_1e21_V_per_m2": 22.8, "asymmetry": 0.18, "Vzz_axis": "along a"}}}, "ground_state": {"method": "r²SCAN", "program": "dft", "energy_above_hull_meV_per_atom": 33, "magnetic_order": "none"}, "notes_on_the_results": {"notes": ["The parameters are for atoms at rest. Velocities are for the γ ray of 77.3 keV. The splitting has the sign of eQVzz, for the ground level's tabulated quadrupole moment Q of +547 mb (Stone, IAEA, INDC(NDS)-0833, 2021). A site's number counts its element's sites in the structure's order.", "At Au1 the isomer shift comes out as +6.91 mm/s.", "At Au2 the isomer shift comes out as +6.85 mm/s.", "At Au3 the isomer shift comes out as +6.50 mm/s.", "By Löwdin's projections in the DFT code, Au1's d orbitals hold 9.58 electrons, and dxy + dx²−y² − (dxz + dyz)/2 − dz² is −0.01, with z along the axis of Vzz; Au2's d orbitals hold 9.59 electrons, and dxy + dx²−y² − (dxz + dyz)/2 − dz² is −0.01, with z along the axis of Vzz; Au3's d orbitals hold 9.61 electrons, and dxy + dx²−y² − (dxz + dyz)/2 − dz² is 0.00, with z along the axis of Vzz. These counts move charge from anions to cations, so they compare only between sites with like neighbours, and to about 0.03 electron. A positive imbalance makes Vzz more positive, but uneven p orbitals, which aren't counted, often outweigh it.", "The isomer shift is against a source in Pt, from the density at the nucleus by a straight line that is fitted to the measured shifts of 12 sites. It misses those by nearly a fifth of their range, so the shift isn't given as a value."]}, "run_times": {"this_property": ["r²SCAN single point with electric field gradients (7 atoms, 2,352 k-points): 44 s on 16 vCPUs (Intel Xeon).", "r²SCAN single point with electric field gradients on a coarser k-mesh as a check (7 atoms, 1,024 k-points): 1.8 min on 4 vCPUs (Intel Xeon).", "r²SCAN single point (7 atoms, 512 k-points): 77 s on 4 vCPUs (AMD EPYC).", "Together these used 24 vCPU-minutes."]}}